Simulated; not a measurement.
{"material": "amorphous Ti₆₈La₃₂ oxide", "nominal_atomic_percent": {"La": 11.27, "O": 64.79, "Ti": 23.94}, "how_its_cells_were_made": "The learned potential PET-MAD-S 1.6 cooled 6 melts of about 100 atoms (starting temperature 3200 to 3800 K) at 70 to 84 K/ps, with its pressure corrected to DFT's, to 45% of their starting temperature, and then to 300 K in a few ps. VASP, in r²SCAN+rVV10 without spin, then relaxed each glass's atoms and volume at 0 K. Springs kept the hot anions from pairing. So fast a quench leaves more disorder than a real glass has, and the composition may really crystallise or unmix.", "cells": 6, "density": {"method": "The volume that VASP's r²SCAN+rVV10 gave after the learned potential's quench.", "known_error": "It was 4% from the measured density (root mean square) in 45 oxide glasses and dense films.", "g_per_cm3": 4.93}, "thermal_conductivity": {"method": "Calculated by the harmonic theory of Allen and Feldman, in r²SCAN+rVV10 without spin, by our plane-wave PAW DFT code. That relaxed each cell's atoms again at its volume, to 0.003 eV/Å, and found its force constants by perturbation theory, at 500 eV and Γ. They were interpolated to 4×4×4 wavevectors, with the long-ranged forces of the Born charges. A mode's diffusivity sums its couplings to the others by the heat flux, and we gave that sum's delta function a Gaussian's standard deviation of 1.1 to 1.2 meV, which is four spacings of the lower half of the modes. The modes have Bose–Einstein statistics, and the structure is frozen at every temperature. Anharmonicity, the long free paths of sound waves, any electrons' heat and a film's interfaces are left out.", "known_error": "It usually reads low, and it failed its check on films. For about 55 bulk oxide glasses at room temperature, it gave a median 0.8 of the measured value, and 0.65 to 1.1 for eight in ten. About a quarter of those were measured as diffusivities, which we multiplied by our own heat capacities. For 19 oxide and nitride films the median was 0.8 too, but that range was 0.5 to 1.6, and it predicted the changes between one laboratory's films no better than assuming none. In–Zn and In–Ga–Zn oxides read 0.45 to 0.75, and no oxide of Hf or Zr could be checked. Other temperatures are nearly unchecked, and the cold values can be much lower still, as Si₃N₄'s was at 100 K.", "numerical_tests": "In tests on three to fourteen oxide cells each, other k-points, a higher cutoff or HSE06 moved the value at 300 K by under 2%. Twice the atoms moved Al₂O₃'s by 2%, and SiO₂'s by −1 ± 8%. VASP's force constants, with our own sum, agreed within 3% in two cells.", "cautions": ["Some of these results are doubtful; see the notes after them."], "at_300_k_w_per_m_k": 0.937, "its_standard_error_over_the_cells": 0.02, "by_cell_at_300_k_w_per_m_k": {"1": 0.938, "2": 1.01, "3": 0.929, "4": 0.893, "5": 0.967, "6": 0.885}, "thermal_diffusivity_at_300_k_mm2_per_s": 0.377, "by_temperature_w_per_m_k": {"100 K": 0.438, "150 K": 0.627, "200 K": 0.766, "250 K": 0.865, "300 K": 0.937, "400 K": 1.03, "500 K": 1.08, "600 K": 1.11}, "notes_on_the_results": {"cautions": ["In cell 5, some interpolated modes away from Γ are imaginary, and are left out."]}}, "minimum_thermal_conductivity": {"method": "Cahill and Pohl's formula, for comparison, with the speeds of sound from Voigt's averages of VASP's r²SCAN+rVV10 elastic constants. For those a learned potential proposed how the ions follow a strain.", "known_error": "For about 75 oxides and nitrides, the value at 300 K was a median 1.0 times the measured one, and 0.7 to 1.6 for eight in ten. Such cells' Young's moduli average about a fifth under the measured ones, so the speeds are probably a tenth low.", "longitudinal_and_transverse_speeds_km_per_s": [5.74, 2.86], "at_300_k_w_per_m_k": 1.0, "at_high_temperature_w_per_m_k": 1.2}, "thermodynamics": {"method": "Our harmonic sums over the same r²SCAN+rVV10 modes of our DFT code, at constant volume.", "known_error": "They weren't checked against measurements. They leave out anharmonicity, expansion, the glass transition and the configurational entropy.", "heat_capacity_j_per_g_k": {"100 K": 0.203, "150 K": 0.312, "200 K": 0.396, "250 K": 0.458, "300 K": 0.504, "400 K": 0.561, "500 K": 0.594, "600 K": 0.614}, "vibrational_entropy_at_300_k_j_per_k_and_mole_of_atoms": 19.6, "zero_point_energy_mev_per_atom": 68.3}, "vibrations": {"method": "Our sums over the same harmonic r²SCAN+rVV10 modes and Allen–Feldman diffusivities of our DFT code, with the cells pooled. A participation ratio is 1 where all atoms share a mode's energy equally.", "known_error": "They weren't checked against measurements. In four cells of various glasses, VASP's wavenumbers agreed within about 5 cm⁻¹ (root mean square). So small a cell describes the lowest band poorly, and overstates a localised mode's participation ratio.", "columns": ["per cent of the modes", "their mean diffusivity in mm²/s", "per cent of the conductivity at 300 K", "their mean participation ratio at Γ", "per cent of the infrared intensity at Γ, by the Born charges of every cell"], "by_wavenumber_per_cm": {"0 to 50": [1.6, 0.894, 5.0, 0.13, 0.2], "50 to 100": [7.1, 0.51, 12.6, 0.17, 1.2], "100 to 150": [8.5, 0.433, 12.5, 0.29, 3.3], "150 to 200": [8.9, 0.39, 11.4, 0.44, 5.3], "200 to 250": [8.8, 0.364, 10.2, 0.46, 7.3], "250 to 300": [8.8, 0.35, 9.4, 0.45, 9.6], "300 to 350": [8.3, 0.35, 8.3, 0.44, 8.2], "350 to 400": [7.9, 0.338, 7.2, 0.42, 10.9], "400 to 450": [7.4, 0.32, 5.9, 0.4, 9.9], "450 to 500": [6.5, 0.301, 4.5, 0.37, 7.6], "500 to 550": [5.4, 0.291, 3.3, 0.32, 8.4], "550 to 600": [5.0, 0.302, 2.9, 0.3, 9.7], "600 to 650": [4.0, 0.334, 2.3, 0.31, 6.5], "650 to 700": [3.0, 0.336, 1.6, 0.29, 4.9], "700 to 750": [2.7, 0.308, 1.2, 0.27, 2.9], "750 to 800": [3.1, 0.278, 1.1, 0.24, 2.0], "800 to 850": [2.2, 0.233, 0.6, 0.15, 1.6], "850 to 900": [0.9, 0.135, 0.1, 0.08, 0.5], "900 to 950": [0.1, 0.058, 0.0, 0.03, 0.1]}}, "dielectric_response": {"method": "Perturbation theory in r²SCAN+rVV10 by our DFT code, on a shifted 2×2×2 mesh, with the ions' part from the harmonic modes at Γ. One soft mode can dominate that part in a cell, so these are medians over every cell.", "known_error": "These weren't themselves checked against measurements. In 356 oxide cells both constants were a median 2% above those of a method in VASP, whose static constant erred by about 25% against measured oxides. That one was 1.6 to 1.8 times too high for five of nine films with much La or Zr, and only 0.4 to 0.6 of the four highest measured constants, those of Nb₂O₅, SrTa₂O₆, LaLuO₃ and a bismuth borate.", "electronic_dielectric_constant": 5.03, "static_dielectric_constant": 29.2, "mean_born_charges_e": {"La": 4.45, "O": -2.59, "Ti": 4.9}}, "run_times": ["r²SCAN+rVV10 relaxation, perturbation theory with a field and Allen–Feldman sums in our DFT code, 6 runs (97 to 102 atoms): 480 to 671 s each on 16 vCPUs (AMD EPYC)."]}